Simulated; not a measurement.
{"material": "amorphous SiO₂/largely crystalline HfO₂ with an oxide layer of Zr, at 10.9×10¹⁴ cations/cm²", "family": "thinner and thicker dipole layers between amorphous silica and largely crystalline hafnia", "design": {"dopant": "Zr", "codopant": null, "share": 50, "cations": 12}, "added_cations_1e14_per_cm2": {"Zr": 10.88}, "method": "Learned potentials made this structure. NEP89 quenched the two films, and PET-MAD relaxed them, and then, with every mass set to 25 u, melted the middle of the stack at 5000 K, held it at 3200 K for 4.5 ps, cooled it to 1400 K in 9 ps and then to 100 K, and relaxed it. r²SCAN at 500 eV (PAW, Γ point, dipole correction) then relaxed it for up to 12 steps, towards 0.12 eV/Å. Atoms tagged 0 stayed where the potentials put them, and those tagged 2 moved as one body. The undoped stacks' and crystalline oxides' values were calculated beforehand in the DFT code, with the same PAW files. A threshold shift is the vacuum step of a blank, which is the same stack with a layer of HfO₂, less this stack's. The blank's layer has as many cations as this one. What HSE06 adds to the blank is taken from a blank with eight. No cell was tested for whether bonds still join the silica to the hafnia.", "check_against_measurements": "At this dose the method failed its check. With La, Al and Y, mean shifts from the blank were 0.37 V off, where predicting no shift gives 0.29, though the three came out in the measured order. From the stack with no layer, which wasn't the check's zero, they were 0.20 V off. The measured values were interpolated or scaled from other doses, and the other elements and quantities are unchecked at this one. No measured shift was compared for Zr.", "limits": "There is no silicon channel, gate metal or fixed charge, and the layer was put at the interface by hand. The potentials have no explicit long-range electrostatics. PET-MAD's energies favour large dipoles more than r²SCAN's do, so it probably exaggerates differences between layers. The slab's free faces can set its gap. The melt's height is fixed by an assumed volume for each oxide, which the added thickness mostly repeats.", "note": "This is one small glass. Its step scatters from glass to glass by 0.6 to 1.2 V, depending on the layer, so only the mean of many is a prediction. A state's shares are as the DFT code divides it among the atoms, and another division would give other shares.", "zero_of_the_shifts": "The blank only adds HfO₂ to HfO₂, which should shift nothing, yet its vacuum step lies 0.41 ± 0.05 V from that of the stack with no layer, for an unknown cause. So the zero of these shifts is unsure by about that much, and those from the blank were mostly more negative than the measured ones. This layer's mean shift is negative from the blank and positive from the stack with no layer, so the calculation doesn't show which way it moves a threshold.", "threshold_shift_of_all_cells_V": {"mean": -0.118, "standard_error": 0.066, "cells": 128, "mean_from_the_stack_with_no_layer": 0.292}, "r2SCAN": {"vacuum_step_hafnia_less_silica_eV": -2.092, "slab_gap_eV": 3.461, "highest_filled_state_shares": {"O": 0.95, "Si": 0.05, "Hf": 0.0, "Zr": 0.0}, "lowest_empty_state_shares": {"O": 0.35, "Si": 0.01, "Hf": 0.07, "Zr": 0.57}, "threshold_shift_V": 0.222, "largest_force_left_eV_per_angstrom": 0.063, "dopants": {"Zr": {"effective_coordination_number": 5.35, "oxygen_bond_angstrom": 2.083, "share_of_its_oxygens_on_Si": 0.41, "share_of_its_oxygens_on_Hf": 0.38}}, "Si_O_Si_bridges": 41, "oxygens_on_one_Si": 15, "O_O_bonds": 0}, "structure_from_the_learned_potentials": {"cell_angstrom": [10.5, 10.5, 30.0], "elements": "O Si Si O Si Si O O O O O O O O Si Si O Si O O Si O Si O O O O O O O O O Si Si Si Si O Si O O O O O O O O O Si Si Si O O Si O Si Si Si O O Si O Si O O O O O O O O Si O O O O Hf O Hf Hf O O Hf O O Hf O O O O O O O O O Hf O O O O Hf Hf O Hf Hf Hf O O Hf O Hf O O Hf Hf Hf O Hf O Hf Hf O Hf O O O O O O O O O O O O Hf O O Hf O O Hf Hf O O O Zr Zr O O Zr O O O O Zr O O O O O O O O O Zr O Zr Zr O O O Zr O Zr O Zr Zr O O Zr", "tags": "001111010100100111101010100001111000001110011111100001000101111000001001212112212111211222221112121212211222212222211212111111122121111222211212111111111111111111111111111111111111", "positions_angstrom": [[3.792, 8.636, 7.42], [7.759, 6.128, 5.688], [9.264, 1.263, 9.154], [4.881, 9.408, 12.212], [10.324, 8.875, 8.576], [2.015, 9.496, 10.738], [2.529, 9.743, 5.491], [4.015, 4.88, 9.562], [0.84, 8.974, 7.295], [9.585, 7.447, 8.671], [9.82, 1.981, 7.823], [0.315, 0.647, 5.803], [0.549, 8.967, 10.092], [5.934, 2.507, 5.397], [5.158, 8.145, 8.162], [5.767, 9.389, 10.819], [7.301, 5.043, 11.692], [3.224, 1.07, 8.807], [5.621, 2.846, 9.893], [5.305, 6.587, 7.779], [3.959, 4.049, 13.381], [7.894, 6.068, 7.298], [6.248, 5.604, 12.753], [7.062, 10.428, 5.351], [9.228, 6.761, 11.86], [6.581, 5.103, 5.239], [7.075, 1.338, 7.549], [5.059, 8.904, 5.114], [7.426, 7.683, 5.278], [5.161, 8.3, 9.759], [2.482, 8.145, 11.454], [7.299, 8.882, 11.174], [8.856, 5.25, 11.282], [0.003, 4.905, 5.826], [1.467, 10.311, 6.576], [2.9, 5.617, 5.62], [6.392, 8.9, 7.419], [5.436, 4.038, 5.705], [5.558, 4.391, 13.622], [0.499, 10.311, 15.087], [5.852, 0.265, 10.054], [0.161, 3.307, 5.673], [8.515, 2.015, 5.5], [5.048, 6.395, 12.024], [1.618, 0.106, 11.836], [7.85, 1.694, 9.743], [2.96, 2.364, 9.776], [0.374, 1.164, 11.784], [6.216, 1.524, 9.024], [7.073, 1.446, 5.931], [10.377, 5.223, 7.425], [4.625, 1.343, 8.129], [3.629, 8.592, 5.785], [8.913, 5.142, 9.671], [6.535, 8.962, 5.78], [9.963, 1.967, 6.203], [4.356, 5.309, 8.044], [3.832, 3.607, 11.843], [9.2, 5.596, 5.105], [4.147, 3.392, 10.254], [3.003, 10.18, 9.691], [1.818, 9.358, 15.421], [9.28, 10.104, 8.8], [1.372, 5.433, 5.152], [4.016, 4.548, 5.033], [2.956, 5.472, 7.246], [5.168, 4.098, 7.32], [2.117, 0.875, 7.65], [10.462, 1.532, 10.265], [3.246, 7.139, 5.213], [9.157, 5.873, 8.278], [9.587, 0.241, 12.28], [4.316, 7.396, 24.967], [9.1, 2.236, 14.752], [0.818, 10.211, 24.922], [6.012, 4.671, 20.767], [4.45, 8.888, 21.271], [0.818, 3.591, 23.432], [4.318, 8.842, 23.445], [9.325, 6.814, 19.267], [6.07, 5.006, 22.95], [2.496, 4.847, 20.718], [5.983, 2.636, 19.836], [10.173, 9.562, 18.919], [4.317, 3.59, 23.434], [9.881, 4.272, 12.002], [4.527, 0.918, 17.884], [6.07, 10.256, 22.96], [0.817, 4.956, 24.907], [7.815, 10.21, 24.921], [7.82, 4.957, 24.907], [2.568, 5.004, 22.951], [7.951, 4.021, 21.178], [8.267, 7.1, 16.103], [4.079, 2.33, 19.278], [7.815, 2.152, 24.963], [0.709, 2.252, 12.9], [7.815, 7.397, 24.965], [3.077, 5.446, 13.686], [6.066, 6.252, 24.537], [2.669, 9.735, 20.805], [4.315, 2.15, 24.965], [0.818, 8.844, 23.447], [0.649, 3.464, 17.723], [8.129, 6.012, 17.869], [2.568, 2.476, 23.15], [9.568, 7.73, 23.155], [7.817, 8.843, 23.446], [9.566, 10.256, 22.965], [8.098, 2.769, 19.248], [6.066, 7.729, 23.154], [2.567, 10.257, 22.962], [9.566, 6.251, 24.537], [9.566, 1.009, 24.546], [2.567, 6.252, 24.537], [0.751, 9.236, 21.326], [9.806, 5.288, 20.832], [0.817, 2.152, 24.961], [9.424, 10.068, 20.795], [6.067, 1.005, 24.544], [1.108, 6.212, 17.403], [0.831, 7.715, 18.735], [1.641, 1.659, 17.081], [8.66, 1.281, 20.411], [4.169, 3.696, 21.312], [4.262, 5.451, 19.594], [2.94, 1.017, 20.183], [9.566, 2.477, 23.151], [4.321, 10.208, 24.919], [6.594, 6.561, 20.602], [4.318, 4.956, 24.907], [2.511, 8.47, 19.326], [6.899, 4.653, 18.785], [0.764, 3.968, 21.368], [4.983, 5.202, 17.742], [9.568, 5.004, 22.949], [6.065, 2.477, 23.15], [7.816, 3.592, 23.432], [2.568, 7.73, 23.155], [6.131, 9.218, 15.988], [6.187, 8.429, 20.361], [2.567, 1.007, 24.544], [7.885, 8.937, 21.291], [0.817, 7.397, 24.966], [9.035, 4.396, 16.874], [1.962, 5.946, 15.606], [10.479, 0.234, 17.229], [2.181, 3.627, 19.12], [1.344, 9.022, 16.975], [8.991, 6.702, 14.262], [3.987, 6.246, 16.355], [6.9, 6.668, 13.837], [6.434, 5.03, 16.199], [8.496, 4.657, 14.246], [5.288, 10.048, 14.244], [2.036, 7.934, 14.644], [1.191, 4.008, 15.802], [9.692, 4.161, 19.231], [4.16, 3.389, 17.397], [5.429, 1.224, 15.462], [7.117, 0.024, 13.745], [3.491, 2.948, 14.452], [0.31, 5.87, 14.313], [4.686, 8.047, 14.395], [5.993, 7.19, 15.74], [6.607, 9.68, 18.892], [7.679, 3.491, 15.76], [3.591, 7.383, 12.868], [9.834, 1.968, 18.087], [8.636, 10.466, 16.405], [1.11, 6.314, 20.352], [9.143, 8.787, 11.585], [6.242, 6.989, 17.831], [10.35, 3.758, 13.9], [9.189, 8.639, 13.615], [3.541, 1.807, 16.104], [8.971, 0.175, 14.362], [3.152, 10.321, 15.232], [7.276, 2.19, 17.395], [6.421, 0.296, 17.267]]}, "structure_after_r2SCAN": {"cell_angstrom": [10.5, 10.5, 30.0], "elements": "O Si Si O Si Si O O O O O O O O Si Si O Si O O Si O Si O O O O O O O O O Si Si Si Si O Si O O O O O O O O O Si Si Si O O Si O Si Si Si O O Si O Si O O O O O O O O Si O O O O Hf O Hf Hf O O Hf O O Hf O O O O O O O O O Hf O O O O Hf Hf O Hf Hf Hf O O Hf O Hf O O Hf Hf Hf O Hf O Hf Hf O Hf O O O O O O O O O O O O Hf O O Hf O O Hf Hf O O O Zr Zr O O Zr O O O O Zr O O O O O O O O O Zr O Zr Zr O O O Zr O Zr O Zr Zr O O Zr", "tags": "001111010100100111101010100001111000001110011111100001000101111000001001212112212111211222221112121212211222212222211212111111122121111222211212111111111111111111111111111111111111", "positions_angstrom": [[3.792, 8.636, 7.42], [7.759, 6.128, 5.688], [9.294, 1.252, 9.157], [4.953, 9.359, 12.162], [10.34, 8.856, 8.57], [2.09, 9.412, 10.684], [2.529, 9.743, 5.491], [4.013, 4.851, 9.554], [0.84, 8.974, 7.295], [9.571, 7.443, 8.705], [9.82, 1.981, 7.823], [0.315, 0.647, 5.803], [0.608, 8.902, 10.062], [5.934, 2.507, 5.397], [5.158, 8.145, 8.162], [5.842, 9.356, 10.776], [7.427, 4.897, 11.675], [3.232, 1.051, 8.796], [5.65, 2.829, 9.881], [5.305, 6.587, 7.779], [4.086, 3.976, 13.341], [7.894, 6.068, 7.298], [6.374, 5.516, 12.696], [7.062, 10.428, 5.351], [9.308, 6.675, 11.806], [6.581, 5.103, 5.239], [7.075, 1.338, 7.549], [5.059, 8.904, 5.114], [7.426, 7.683, 5.278], [5.184, 8.272, 9.756], [2.592, 8.058, 11.362], [7.362, 8.822, 11.121], [8.964, 5.154, 11.239], [0.003, 4.905, 5.826], [1.467, 10.311, 6.576], [2.9, 5.617, 5.62], [6.392, 8.9, 7.419], [5.436, 4.038, 5.705], [5.68, 4.318, 13.577], [0.637, 10.189, 14.995], [5.906, 0.236, 10.023], [0.161, 3.307, 5.673], [8.515, 2.015, 5.5], [5.189, 6.313, 11.951], [1.694, 0.007, 11.792], [7.885, 1.692, 9.742], [2.972, 2.327, 9.787], [0.47, 1.084, 11.72], [6.24, 1.515, 9.013], [7.073, 1.446, 5.931], [10.377, 5.223, 7.425], [4.625, 1.343, 8.129], [3.629, 8.592, 5.785], [8.947, 5.08, 9.633], [6.535, 8.962, 5.78], [9.963, 1.967, 6.203], [4.356, 5.309, 8.044], [3.908, 3.539, 11.817], [9.2, 5.596, 5.105], [4.169, 3.36, 10.222], [3.046, 10.137, 9.643], [1.968, 9.26, 15.325], [9.311, 10.084, 8.833], [1.372, 5.433, 5.152], [4.016, 4.548, 5.033], [2.956, 5.472, 7.246], [5.168, 4.098, 7.32], [2.117, 0.875, 7.65], [10.537, 1.498, 10.224], [3.246, 7.139, 5.213], [9.157, 5.873, 8.278], [9.676, 0.164, 12.196], [4.526, 7.3, 24.856], [9.271, 2.137, 14.685], [1.028, 10.115, 24.811], [6.207, 4.572, 20.658], [4.645, 8.79, 21.173], [1.028, 3.495, 23.321], [4.528, 8.746, 23.334], [9.511, 6.68, 19.167], [6.28, 4.91, 22.84], [2.689, 4.733, 20.602], [6.17, 2.542, 19.732], [10.331, 9.448, 18.814], [4.527, 3.494, 23.324], [10.025, 4.196, 11.932], [4.695, 0.822, 17.791], [6.28, 10.16, 22.85], [1.027, 4.86, 24.796], [8.025, 10.114, 24.811], [8.03, 4.861, 24.796], [2.778, 4.909, 22.84], [8.152, 3.934, 21.076], [8.452, 7.009, 16.006], [4.267, 2.239, 19.177], [8.025, 2.056, 24.852], [0.85, 2.159, 12.836], [8.025, 7.301, 24.855], [3.222, 5.372, 13.633], [6.277, 6.156, 24.426], [2.873, 9.632, 20.699], [4.526, 2.054, 24.854], [1.028, 8.748, 23.337], [0.81, 3.327, 17.625], [8.295, 5.932, 17.749], [2.778, 2.38, 23.039], [9.778, 7.634, 23.045], [8.028, 8.748, 23.335], [9.776, 10.16, 22.855], [8.287, 2.67, 19.132], [6.277, 7.633, 23.044], [2.777, 10.161, 22.852], [9.777, 6.155, 24.426], [9.776, 0.913, 24.436], [2.777, 6.156, 24.426], [0.952, 9.14, 21.211], [10.009, 5.166, 20.718], [1.028, 2.057, 24.851], [9.622, 9.986, 20.692], [6.277, 0.909, 24.433], [1.311, 6.147, 17.32], [1.021, 7.622, 18.656], [1.793, 1.546, 16.972], [8.845, 1.19, 20.312], [4.365, 3.593, 21.212], [4.442, 5.308, 19.474], [3.146, 0.916, 20.091], [9.777, 2.381, 23.041], [4.532, 10.112, 24.808], [6.733, 6.473, 20.485], [4.529, 4.86, 24.797], [2.711, 8.379, 19.214], [7.093, 4.559, 18.692], [0.975, 3.858, 21.271], [5.17, 5.088, 17.628], [9.778, 4.909, 22.839], [6.276, 2.381, 23.04], [8.026, 3.496, 23.322], [2.778, 7.635, 23.044], [6.283, 9.11, 15.903], [6.388, 8.351, 20.27], [2.777, 0.911, 24.434], [8.105, 8.83, 21.181], [1.028, 7.301, 24.855], [9.202, 4.267, 16.832], [2.124, 5.86, 15.517], [10.623, 0.113, 17.123], [2.354, 3.508, 19.015], [1.506, 8.918, 16.876], [9.156, 6.619, 14.162], [4.176, 6.135, 16.242], [7.057, 6.573, 13.76], [6.64, 4.939, 16.119], [8.676, 4.561, 14.19], [5.423, 9.948, 14.158], [2.196, 7.845, 14.539], [1.343, 3.93, 15.723], [9.923, 4.005, 19.159], [4.327, 3.286, 17.297], [5.585, 1.122, 15.378], [7.255, -0.098, 13.659], [3.628, 2.864, 14.402], [0.474, 5.796, 14.228], [4.846, 7.944, 14.293], [6.141, 7.095, 15.644], [6.782, 9.597, 18.795], [7.854, 3.378, 15.675], [3.721, 7.304, 12.773], [9.99, 1.839, 17.972], [8.772, 10.358, 16.309], [1.313, 6.205, 20.249], [9.215, 8.706, 11.498], [6.405, 6.89, 17.724], [10.516, 3.672, 13.821], [9.325, 8.555, 13.521], [3.699, 1.694, 16.027], [9.101, 0.086, 14.267], [3.298, 10.222, 15.144], [7.442, 2.084, 17.301], [6.595, 0.191, 17.158]]}, "run_times": ["melt and quench of 2 cells with the learned potential PET-MAD, 64 runs (180 atoms): 3,702 to 5,894 s each on 4 vCPUs (AMD EPYC, Intel Xeon).", "r²SCAN relaxation, 128 runs (180 atoms): 91 to 1,520 s each on 16 vCPUs (AMD EPYC, Intel Xeon).", "HSE06 single point, 4 runs (180 atoms): 464 to 622 s each on 16 vCPUs (AMD EPYC)."]}